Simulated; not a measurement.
{"stack_from_the_bottom_up": "Mo(001) | Ru-terminated RuAl(001)", "subject": "The electrical resistance and the adhesion of a clean, sharp join of two conductors, as at the floor of a via in a chip's wiring.", "series": ["Sharp joins of Mo and RuAl (what changes is their faces or their orientation, and with those the strains of the match)", "Sharp joins with Mo(001) (what changes is the other conductor, and with it the match of the lattices)", "Sharp joins with Ru-terminated RuAl(001) (what changes is the other conductor, and with it the match of the lattices)"], "method": {"structure": "Plane-wave PAW r²SCAN in our DFT code, at 0 K, with a smooth cutoff centred on 450 eV and no spin–orbit coupling. The slab has 28 atoms and 19 Å², with vacuum beyond it and a dipole correction. Its crystals share one plane lattice, at which each bulk was relaxed along the normal. Each lead's outer planes keep that bulk's spacing, and the upper ones move as one block. The rest was relaxed with 42 k-points in the plane and 0.2 eV of Gaussian smearing, with spin. The candidate forms were ranked without spin, and only the lowest few were tried with it.", "search": "The learned potentials PET-MAD-XS and PET-MAD proposed forms, in 360 relaxations and short anneals. Those varied each crystal's translation and twin, and the number of each lead's atoms at its face (by whole formula units), which come from or go to its bulk. 2 of 2 independent searches ended within 0.01 J/m² of PET-MAD's lowest. r²SCAN relaxed 1 form, and the lowest that kept both leads' crystals whole is given. The faces, their terminations and orientation, and the repeat were chosen, and not searched. The interfaces were kept sharp, so mixing and reaction weren't tried.", "resistance": "Landauer transmission at zero bias between two semi-infinite perfect crystals, from plane-wave PAW DFT in our DFT code, in r²SCAN, PBEsol and LAK (the meta-GGA of Lebeda, Aschebrock and Kümmel), all on one structure. The junction's potential comes from a slab of 54 atoms, with about 15 Å or more of each crystal, k-points that span 38 Å or more, a Gaussian smearing of 0.1 eV and no search for lower electronic states. Each crystal's potential comes from a bulk run of its own. The plane waves fade out smoothly around 450 eV in r²SCAN, 360 eV in PBEsol and 570 eV in LAK. The conductance per area, G, is averaged over the electrons' energies at 300 K, with the atoms at rest, and is summed over 1,366 inequivalent k-points in r²SCAN, which the program refined. With G₁ and G₂ the perfect crystals' ballistic conductances, the specific resistance is 1/G − (1/G₁ + 1/G₂)/2, a formula that takes the arriving electrons' directions to be randomised. 1 fΩ m² is 10⁻¹⁵ Ω m².", "adhesion": "The work of adhesion parts two materials. A bare lead is left with a perfect, pure face, for which any atoms come from or go to its bulk. Each half keeps the stack's plane lattice, and was shaken and relaxed by r²SCAN, with no search for reconstructions. The energies are single points with 86 k-points and 0.15 eV of smearing, extrapolated to none, each with a search for lower electronic states, which tries other magnetic orders in r²SCAN only. PBEsol and RPBE use r²SCAN's structures, scaled evenly to their own mean volume of the two leads."}, "checks_and_errors": {"resistance": "This method missed its lab check. On sharp joins of 27 pairs of elemental metals, the main method differed from the resistances measured in cold, mostly sputtered multilayers by a factor of 1.8 on average, with 16 too high, and several off by over threefold. A magnet counted by a quarter of the sum of its two spins' resistances. Without the 4 pairs that mix most in those samples the mean factor was 1.6. Where two pairs' measurements differ by over 75%, it ordered them rightly 83% of the time. Through a layer of h-BN it was many orders of magnitude under the one measurement, whose transferred sheet may not have been in clean contact. We found no usable measurement for a conducting liner, a residue or a compound's join. As a second code, SIESTA with TBtrans repeated 88 of our smaller junctions in PBEsol, on the same structures and by the same formula. Of those, 53 had a liner or residue, and 81 were drawn at random. It gave no result on 2 more. It hadn't finished 2 more. Our DFT code's whole resistance differed from SIESTA's by a median 1.9%, and by at most 17%.", "adhesion": "Works of adhesion missed our lab check, on 12 similar pairs, nearly all with Cu. Clean cells at 0 K differed from the measurements, most of which were made hot, by 99% of their size on average (10 too high).", "our_tests_of_these_stacks": "In 12 stacks, longer leads with refined k-points moved the resistance by under 4%, but by 9% through graphene. In eight, denser k-points moved the work by under 1%. Relaxing 4 Å more of each lead moved the work by up to 3%, and the resistance by up to 4% in six joins and by 5, 9 and 21% through three crystalline films. In 12 joins drawn at random, a search of twice the effort from another seed found a form over 0.01 J/m² lower once, by 0.02 J/m². Another orientation can change both values far more. ", "limits": "A real join is often rough, mixed or contaminated. A small repeat has no widely spaced misfit dislocations, and fixes the crystals' orientation and strain."}, "layers_in_r²SCAN": {"lower Mo": {"crystal": "bcc", "surface_cells": 2, "principal_strains_in_the_plane_percent": [-2.7, -2.7], "strain_along_the_normal_percent": 1.9}, "upper RuAl": {"crystal": "CsCl type", "surface_cells": 2, "principal_strains_in_the_plane_percent": [2.8, 2.8], "strain_along_the_normal_percent": -2.4, "least_angle_between_its_closest_rows_and_those_of_the_crystal_below_deg": 0}, "atoms_added_to_the_lower_and_the_upper_lead's_perfect_face": [0, 0]}, "resistance": {"by_method": {"r²SCAN": {"specific_resistance_fOhm_m2": 3.75, "conductance_per_fOhm_m2": 0.2218, "perfect_crystal's_ballistic_conductance_per_fOhm_m2": {"lower Mo": 1.3, "upper RuAl": 1.33}, "percent_of_channels_reflected": {"lower Mo": 83.0, "upper RuAl": 83.4}, "percent_that_must_reflect_for_want_of_a_channel_at_the_same_wavevector_of_this_cell": {"lower Mo": 26.0, "upper RuAl": 28.0}, "program's_estimate_of_the_k_sum's_error_in_the_conductance_percent": 0.8}, "PBEsol": {"specific_resistance_fOhm_m2": 3.48, "conductance_per_fOhm_m2": 0.2366, "perfect_crystal's_ballistic_conductance_per_fOhm_m2": 1.34, "percent_of_channels_reflected": 82.3, "percent_that_must_reflect_for_want_of_a_channel_at_the_same_wavevector_of_this_cell": 26.0, "change_in_the_resistance_on_every_other_k_point_percent": 3.4}, "LAK": {"specific_resistance_fOhm_m2": 4.16, "conductance_per_fOhm_m2": 0.2026, "perfect_crystal's_ballistic_conductance_per_fOhm_m2": {"lower Mo": 1.26, "upper RuAl": 1.33}, "percent_of_channels_reflected": {"lower Mo": 84.0, "upper RuAl": 84.7}, "percent_that_must_reflect_for_want_of_a_channel_at_the_same_wavevector_of_this_cell": {"lower Mo": 27.0, "upper RuAl": 30.0}, "program's_estimate_of_the_k_sum's_error_in_the_conductance_percent": 0.8}}, "range_across_methods_as_percent_of_their_mean": 18.0, "what_it_adds_to_a_via_of_10_by_10_nm_in_r²SCAN_ohm": 37.5, "specific_resistance_if_the_join_scattered_every_electron_at_random_from_r²SCAN's_leads_fOhm_m2": 0.758}, "adhesion": {"lower Mo | upper RuAl": {"work_of_adhesion_J_m2": {"r²SCAN": 7.13, "PBEsol": 7.53, "RPBE": 6.2}, "work_functions_of_the_parted_faces_in_r²SCAN_eV": {"lower half": 4.14, "upper half": 4.23}}}, "with_copper_for_comparison": {"Cu(111) | Mo(001)": {"specific_resistance_fOhm_m2": {"r²SCAN": 0.816, "PBEsol": 0.803, "LAK": 0.829}, "work_of_adhesion_J_m2": {"r²SCAN": 3.32, "PBEsol": 3.56, "RPBE": 2.63}}}, "bonds_and_charges_in_r²SCAN": {"lower Mo | upper RuAl": {"spacing_of_the_two_first_layers_A": 1.48, "their_ranges_of_heights_A": [0.0, 0.0], "pairs_of_the_two_materials": {"Mo-Al": {"shortest_A": 3.1, "within_3.19_A": {"per_nm2": 10.6, "mean_A": 3.1}}, "Mo-Ru": {"shortest_A": 2.63, "within_3.48_A": {"per_nm2": 53.2, "mean_A": 2.73}}}, "atoms_at_the_interface": {"lower Mo": {"Mo": {"atoms": 2, "mean_bader_charge_e": 0.4, "mean_hirshfeld_moment_muB": 0.01}}, "upper RuAl": {"Ru": {"atoms": 2, "mean_bader_charge_e": -1.2, "mean_hirshfeld_moment_muB": 0.04}}}}, "the leads' deeper relaxed planes": {"lower Mo": {"Mo": {"atoms": 6, "mean_bader_charge_e": 0.01, "mean_hirshfeld_moment_muB": 0.01}}, "upper RuAl": {"Al": {"atoms": 4, "mean_bader_charge_e": 2.04, "mean_hirshfeld_moment_muB": 0.0}, "Ru": {"atoms": 2, "mean_bader_charge_e": -2.27, "mean_hirshfeld_moment_muB": 0.04}}}, "net_bader_charge_e_per_nm2": {"lower Mo": 4.6, "upper RuAl": -4.6}}, "notes": ["r²SCAN found moments of up to 1.3 μB in the stack, 0.4 μB in the lower half and 1.3 μB in the upper half, counting the slab's far faces.", "RPBE found moments of up to 0.8 μB in the stack and 0.9 μB in the upper half, counting the slab's far faces.", "PBEsol found moments of up to 0.3 μB in the upper half, counting the slab's far faces."], "structure": {"about": "The relaxed slab. Its first 6 atoms and its next 6 are perfect crystal, which the lower and the upper lead continue.", "cell_A": [[4.3373, 0.0, 0.0], [0.0, 4.3373, 0.0], [0.0, 0.0, 33.0]], "atoms_A": [["Mo", 2.169, 0.0, 9.711], ["Mo", 0.0, 2.169, 9.711], ["Mo", 0.0, 0.0, 8.106], ["Mo", 2.169, 2.169, 8.106], ["Mo", 2.169, 0.0, 6.5], ["Mo", 0.0, 2.169, 6.5], ["Ru", 0.0, -0.001, 23.518], ["Ru", 2.169, 2.168, 23.518], ["Al", 0.0, 2.168, 24.974], ["Al", 2.169, -0.001, 24.974], ["Ru", 0.0, -0.001, 26.43], ["Ru", 2.169, 2.168, 26.43], ["Mo", 2.169, 0.0, 16.132], ["Mo", 0.0, 2.168, 16.132], ["Mo", 0.0, 0.0, 14.494], ["Mo", 2.169, 2.168, 14.494], ["Mo", 2.169, 0.0, 12.928], ["Mo", 0.0, 2.168, 12.928], ["Mo", 0.0, 0.0, 11.301], ["Mo", 2.169, 2.169, 11.301], ["Ru", 0.0, -0.001, 17.616], ["Ru", 2.169, 2.168, 17.616], ["Al", 0.0, 2.168, 19.234], ["Al", 2.169, 0.0, 19.234], ["Ru", 0.0, -0.001, 20.59], ["Ru", 2.169, 2.168, 20.59], ["Al", 0.0, 2.168, 22.059], ["Al", 2.169, -0.001, 22.059]]}, "run_times": ["r²SCAN relaxation of a bulk crystal, in our DFT code, 2 runs (1 to 2 atoms): 8 to 9 s each on 16 vCPUs (AMD EPYC).", "r²SCAN relaxation of the bulk crystals on their common plane lattice, in our DFT code (1 atoms): 21 s on 16 vCPUs (AMD EPYC).", "search for the stack's forms with the learned potentials PET-MAD-XS and PET-MAD, 2 runs (28 atoms): 98 to 118 s each on 16 vCPUs (AMD EPYC, Intel Xeon).", "r²SCAN relaxation of the stack, in our DFT code, 2 runs (28 atoms): 68 to 196 s each on 16 vCPUs (AMD EPYC).", "r²SCAN single point, in our DFT code, 5 runs (14 to 28 atoms): 105 to 296 s each on 16 vCPUs (AMD EPYC).", "r²SCAN relaxation of one of the parted halves, in our DFT code, 3 runs (14 atoms): 36 to 49 s each on 16 vCPUs (AMD EPYC).", "PBEsol relaxation of a bulk crystal, in our DFT code, 2 runs (1 to 2 atoms): 9 to 12 s each on 16 vCPUs (AMD EPYC).", "PBEsol single point, in our DFT code, 3 runs (14 to 28 atoms): 64 to 85 s each on 16 vCPUs (AMD EPYC).", "RPBE relaxation of a bulk crystal, in our DFT code, 2 runs (1 to 2 atoms): 10 to 11 s each on 16 vCPUs (AMD EPYC).", "RPBE single point, in our DFT code, 3 runs (14 to 28 atoms): 26 to 67 s each on 16 vCPUs (AMD EPYC).", "r²SCAN transmission in our DFT code, 2 runs (54 atoms): 315 to 1,784 s each on 16 vCPUs (AMD EPYC, Intel Xeon).", "PBEsol transmission in our DFT code (54 atoms): 182 s on 16 vCPUs (AMD EPYC).", "LAK transmission in our DFT code, 2 runs (54 atoms): 421 to 1,599 s each on 16 vCPUs (AMD EPYC)."]}